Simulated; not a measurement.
{"material": "amorphous Lu₀.₉Ti₀.₁O₁.₅₅ on GaN", "family": "amorphous insulators on GaN and silicon carbide", "design": {"channel": "GaN", "host": "Lu", "guest": "Ti", "share": 0.1, "nitrogen": 0}, "what": "one periodic stack of amorphous Lu₀.₉Ti₀.₁O₁.₅₅ and GaN(0001), with two interfaces", "formula": "Ga120Lu36Ti4H18N120O71", "method": "Quenched from the melt with the learned potential PET-MAD, and partly relaxed in r²SCAN with the channel's inner planes held. The barriers use this stack's line-up, HSE06 edges for the channel, and dielectric-dependent PBE0 edges for the vibrating glass. The channel is two mirrored halves, whose backs are capped with hydrogen and face each other across a gap.", "check_against_measurements": {"summary": "Barriers for holes were compared with 18 photoemission values from three groups, mostly of simple oxides on GaN. A change of insulator within one group's values was 0.63 eV off, against 1.03 eV for predicting no change, but among the metal oxides alone it was hardly better than predicting no change. Barriers for electrons failed the same check (1.6 eV off, no better than no change), and oxynitrides, the interface's own dipole and the other properties are unchecked.", "properties": {"barrier for holes": {"bar": "missed, with an error in a change of 0.63 eV, where 0.5 was allowed and predicting no change gives 1.03", "least_change_taken_as_resolved": "0.65 eV"}}, "failed": {"barrier for electrons": "an error in a change of 1.63 eV, against a bar of 0.50 and 1.60 for predicting no change"}}, "known_limit": "Against 12 measured cases on GaN and SiC, ten of this method's conduction edges were within about 0.8 eV, as often high as low. MgO's was about 3 eV too low, and that of an oxide of Al and Ti 1.5 eV too high. So a change in the barrier for electrons between insulators was no better than predicting none.", "caveats": ["By our own rule, a cell is partly crystallised if its cations' strongest Bragg peak is over half a perfect crystal's. Glassy ones have 0.15 to 0.4 of it, and some lie between.", "The hybrid's gaps of these glasses can miss those of real films by about 2 eV either way. Silica's is 9.9 eV against a measured 8.9 (Afanas'ev and Stesmans, 2000), and MgO's barriers on GaN are 2.3 eV for holes and 0.1 for electrons, against a measured 1.2 and 2.8 (Supardan and colleagues, 2019)."], "quench_ps": 13.8, "partly_crystallised": false, "strongest_bragg_peak_of_the_cations": 0.481, "barriers_ev": {"electrons": 1.499, "holes": 1.013}, "r2scan_gap_at_one_k_point_ev": 2.091, "largest_force_left_ev_angstrom": 0.195, "structure_from_learned_potential": {"lattice_angstrom": [[9.567, 5.524, 0.0], [-9.567, 5.524, 0.0], [0.0, 0.0, 45.015]], "sites_fractional": [["Ga", 0.9993, 0.5075, 0.6238], ["Ga", 0.1715, 0.8397, 0.624], ["Ga", 0.9961, 0.998, 0.624], ["Ga", 0.1656, 0.3348, 0.6241], ["Ga", 0.333, 0.6708, 0.6251], ["Ga", 0.3331, 0.1689, 0.6237], ["Ga", 0.5001, 0.5018, 0.6155], ["Ga", 0.6643, 0.8367, 0.621], ["Ga", 0.5037, 0.0057, 0.6246], ["Ga", 0.6746, 0.3391, 0.6238], ["Ga", 0.8342, 0.6699, 0.6234], ["Ga", 0.8334, 0.1696, 0.6148], ["N", 0.1693, 0.6711, 0.6091], ["N", 0.338, 0.0055, 0.6092], ["N", 0.164, 0.1678, 0.6096], ["N", 0.332, 0.5019, 0.6093], ["N", 0.4967, 0.8361, 0.609], ["N", 0.5034, 0.3353, 0.6095], ["N", 0.6672, 0.6693, 0.6082], ["N", 0.8338, 0.0023, 0.6076], ["N", 0.6661, 0.1684, 0.6076], ["N", 0.8353, 0.5064, 0.6081], ["N", 0.0016, 0.8363, 0.6091], ["N", 0.0009, 0.3391, 0.6093], ["Ga", 0.1673, 0.668, 0.566], ["Ga", 0.3336, 1.0, 0.566], ["Ga", 0.1661, 0.1663, 0.5661], ["Ga", 0.3315, 0.5008, 0.5651], ["Ga", 0.4984, 0.8337, 0.5658], ["Ga", 0.5003, 0.3315, 0.5651], ["Ga", 0.6688, 0.6681, 0.5644], ["Ga", 0.8342, 0.999, 0.5642], ["Ga", 0.6643, 0.1661, 0.5644], ["Ga", 0.834, 0.5011, 0.5655], ["Ga", 0.0009, 0.8337, 0.5659], ["Ga", 0.002, 0.3363, 0.5649], ["N", 0.0, 0.5, 0.5514], ["N", 0.1667, 0.8333, 0.5514], ["N", 0.0, 0.0, 0.5514], ["N", 0.1667, 0.3333, 0.5514], ["N", 0.3333, 0.6667, 0.5514], ["N", 0.3333, 0.1667, 0.5514], ["N", 0.5, 0.5, 0.5514], ["N", 0.6667, 0.8333, 0.5514], ["N", 0.5, 0.0, 0.5514], ["N", 0.6667, 0.3333, 0.5514], ["N", 0.8333, 0.6667, 0.5514], ["N", 0.8333, 0.1667, 0.5514], ["Ga", 0.0, 0.5, 0.5079], ["Ga", 0.1667, 0.8333, 0.5079], ["Ga", 0.0, 0.0, 0.5079], ["Ga", 0.1667, 0.3333, 0.5079], ["Ga", 0.3333, 0.6667, 0.5079], ["Ga", 0.3333, 0.1667, 0.5079], ["Ga", 0.5, 0.5, 0.5079], ["Ga", 0.6667, 0.8333, 0.5079], ["Ga", 0.5, 0.0, 0.5079], ["Ga", 0.6667, 0.3333, 0.5079], ["Ga", 0.8333, 0.6667, 0.5079], ["Ga", 0.8333, 0.1667, 0.5079], ["N", 0.1667, 0.6667, 0.4937], ["N", 0.3333, 1.0, 0.4937], ["N", 0.1667, 0.1667, 0.4937], ["N", 0.3333, 0.5, 0.4937], ["N", 0.5, 0.8333, 0.4937], ["N", 0.5, 0.3333, 0.4937], ["N", 0.6667, 0.6667, 0.4937], ["N", 0.8333, 1.0, 0.4937], ["N", 0.6667, 0.1667, 0.4937], ["N", 0.8333, 0.5, 0.4937], ["N", 0.0, 0.8333, 0.4937], ["N", 1.0, 0.3333, 0.4937], ["Ga", 0.1667, 0.6667, 0.4502], ["Ga", 0.3333, 1.0, 0.4502], ["Ga", 0.1667, 0.1667, 0.4502], ["Ga", 0.3333, 0.5, 0.4502], ["Ga", 0.5, 0.8333, 0.4502], ["Ga", 0.5, 0.3333, 0.4502], ["Ga", 0.6667, 0.6667, 0.4502], ["Ga", 0.8333, 1.0, 0.4502], ["Ga", 0.6667, 0.1667, 0.4502], ["Ga", 0.8333, 0.5, 0.4502], ["Ga", 0.0, 0.8333, 0.4502], ["Ga", 1.0, 0.3333, 0.4502], ["N", 0.0, 0.5, 0.436], ["N", 0.1667, 0.8333, 0.436], ["N", 0.0, 0.0, 0.436], ["N", 0.1667, 0.3333, 0.436], ["N", 0.3333, 0.6667, 0.436], ["N", 0.3333, 0.1667, 0.436], ["N", 0.5, 0.5, 0.436], ["N", 0.6667, 0.8333, 0.436], ["N", 0.5, 0.0, 0.436], ["N", 0.6667, 0.3333, 0.436], ["N", 0.8333, 0.6667, 0.436], ["N", 0.8333, 0.1667, 0.436], ["Ga", 0.0, 0.5, 0.3925], ["Ga", 0.1667, 0.8333, 0.3925], ["Ga", 0.0, 0.0, 0.3925], ["Ga", 0.1667, 0.3333, 0.3925], ["Ga", 0.3333, 0.6667, 0.3925], ["Ga", 0.3333, 0.1667, 0.3925], ["Ga", 0.5, 0.5, 0.3925], ["Ga", 0.6667, 0.8333, 0.3925], ["Ga", 0.5, 0.0, 0.3925], ["Ga", 0.6667, 0.3333, 0.3925], ["Ga", 0.8333, 0.6667, 0.3925], ["Ga", 0.8333, 0.1667, 0.3925], ["N", 0.1667, 0.6667, 0.3783], ["N", 0.3333, 1.0, 0.3783], ["N", 0.1667, 0.1667, 0.3783], ["N", 0.3333, 0.5, 0.3783], ["N", 0.5, 0.8333, 0.3783], ["N", 0.5, 0.3333, 0.3783], ["N", 0.6667, 0.6667, 0.3783], ["N", 0.8333, 1.0, 0.3783], ["N", 0.6667, 0.1667, 0.3783], ["N", 0.8333, 0.5, 0.3783], ["N", 0.0, 0.8333, 0.3783], ["N", 1.0, 0.3333, 0.3783], ["H", 0.3333, 1.0, 0.3556], ["H", 0.1667, 0.1667, 0.3556], ["H", 0.3333, 0.5, 0.3556], ["H", 0.5, 0.8333, 0.3556], ["H", 0.6667, 0.6667, 0.3556], ["H", 0.6667, 0.1667, 0.3556], ["H", 0.8333, 0.5, 0.3556], ["H", 0.0, 0.8333, 0.3556], ["H", 1.0, 0.3333, 0.3556], ["Ga", 0.997, 0.4995, 0.9992], ["Ga", 0.1594, 0.8268, 0.999], ["Ga", 0.997, 0.9995, 0.0014], ["Ga", 0.1622, 0.3339, 0.9974], ["Ga", 0.3307, 0.6633, 0.0002], ["Ga", 0.328, 0.163, 0.0001], ["Ga", 0.4957, 0.4972, 0.9999], ["Ga", 0.6652, 0.831, 0.003], ["Ga", 0.4964, 0.9958, 0.9995], ["Ga", 0.6604, 0.3289, 0.9998], ["Ga", 0.8316, 0.6622, 0.0028], ["Ga", 0.8288, 0.1645, 0.0002], ["N", 0.1634, 0.6641, 0.0138], ["N", 0.3274, 0.9947, 0.0132], ["N", 0.1643, 0.1687, 0.0138], ["N", 0.3296, 0.4968, 0.0141], ["N", 0.4964, 0.8306, 0.0147], ["N", 0.4948, 0.3299, 0.014], ["N", 0.6634, 0.6619, 0.015], ["N", 0.8312, 0.0001, 0.0152], ["N", 0.6614, 0.1624, 0.0143], ["N", 0.8296, 0.4933, 0.0147], ["N", 0.9974, 0.8322, 0.0149], ["N", 0.9969, 0.3328, 0.0132], ["Ga", 0.1662, 0.6664, 0.0574], ["Ga", 0.3326, 0.9992, 0.0572], ["Ga", 0.1669, 0.168, 0.0573], ["Ga", 0.3327, 0.4992, 0.0573], ["Ga", 0.4991, 0.8332, 0.0579], ["Ga", 0.4996, 0.333, 0.0575], ["Ga", 0.6659, 0.6655, 0.0582], ["Ga", 0.8335, 0.0007, 0.0582], ["Ga", 0.6661, 0.166, 0.0576], ["Ga", 0.8331, 0.4983, 0.0579], ["Ga", 0.0004, 0.8336, 0.0581], ["Ga", 0.0003, 0.3335, 0.057], ["N", 0.0, 0.5, 0.0719], ["N", 0.1667, 0.8333, 0.0719], ["N", 0.0, 0.0, 0.0719], ["N", 0.1667, 0.3333, 0.0719], ["N", 0.3333, 0.6667, 0.0719], ["N", 0.3333, 0.1667, 0.0719], ["N", 0.5, 0.5, 0.0719], ["N", 0.6667, 0.8333, 0.0719], ["N", 0.5, 0.0, 0.0719], ["N", 0.6667, 0.3333, 0.0719], ["N", 0.8333, 0.6667, 0.0719], ["N", 0.8333, 0.1667, 0.0719], ["Ga", 0.0, 0.5, 0.1154], ["Ga", 0.1667, 0.8333, 0.1154], ["Ga", 0.0, 0.0, 0.1154], ["Ga", 0.1667, 0.3333, 0.1154], ["Ga", 0.3333, 0.6667, 0.1154], ["Ga", 0.3333, 0.1667, 0.1154], ["Ga", 0.5, 0.5, 0.1154], ["Ga", 0.6667, 0.8333, 0.1154], ["Ga", 0.5, 0.0, 0.1154], ["Ga", 0.6667, 0.3333, 0.1154], ["Ga", 0.8333, 0.6667, 0.1154], ["Ga", 0.8333, 0.1667, 0.1154], ["N", 0.1667, 0.6667, 0.1296], ["N", 0.3333, 1.0, 0.1296], ["N", 0.1667, 0.1667, 0.1296], ["N", 0.3333, 0.5, 0.1296], ["N", 0.5, 0.8333, 0.1296], ["N", 0.5, 0.3333, 0.1296], ["N", 0.6667, 0.6667, 0.1296], ["N", 0.8333, 1.0, 0.1296], ["N", 0.6667, 0.1667, 0.1296], ["N", 0.8333, 0.5, 0.1296], ["N", 0.0, 0.8333, 0.1296], ["N", 1.0, 0.3333, 0.1296], ["Ga", 0.1667, 0.6667, 0.1731], ["Ga", 0.3333, 1.0, 0.1731], ["Ga", 0.1667, 0.1667, 0.1731], ["Ga", 0.3333, 0.5, 0.1731], ["Ga", 0.5, 0.8333, 0.1731], ["Ga", 0.5, 0.3333, 0.1731], ["Ga", 0.6667, 0.6667, 0.1731], ["Ga", 0.8333, 1.0, 0.1731], ["Ga", 0.6667, 0.1667, 0.1731], ["Ga", 0.8333, 0.5, 0.1731], ["Ga", 0.0, 0.8333, 0.1731], ["Ga", 1.0, 0.3333, 0.1731], ["N", 0.0, 0.5, 0.1873], ["N", 0.1667, 0.8333, 0.1873], ["N", 0.0, 0.0, 0.1873], ["N", 0.1667, 0.3333, 0.1873], ["N", 0.3333, 0.6667, 0.1873], ["N", 0.3333, 0.1667, 0.1873], ["N", 0.5, 0.5, 0.1873], ["N", 0.6667, 0.8333, 0.1873], ["N", 0.5, 0.0, 0.1873], ["N", 0.6667, 0.3333, 0.1873], ["N", 0.8333, 0.6667, 0.1873], ["N", 0.8333, 0.1667, 0.1873], ["Ga", 0.0, 0.5, 0.2308], ["Ga", 0.1667, 0.8333, 0.2308], ["Ga", 0.0, 0.0, 0.2308], ["Ga", 0.1667, 0.3333, 0.2308], ["Ga", 0.3333, 0.6667, 0.2308], ["Ga", 0.3333, 0.1667, 0.2308], ["Ga", 0.5, 0.5, 0.2308], ["Ga", 0.6667, 0.8333, 0.2308], ["Ga", 0.5, 0.0, 0.2308], ["Ga", 0.6667, 0.3333, 0.2308], ["Ga", 0.8333, 0.6667, 0.2308], ["Ga", 0.8333, 0.1667, 0.2308], ["N", 0.1667, 0.6667, 0.245], ["N", 0.3333, 1.0, 0.245], ["N", 0.1667, 0.1667, 0.245], ["N", 0.3333, 0.5, 0.245], ["N", 0.5, 0.8333, 0.245], ["N", 0.5, 0.3333, 0.245], ["N", 0.6667, 0.6667, 0.245], ["N", 0.8333, 1.0, 0.245], ["N", 0.6667, 0.1667, 0.245], ["N", 0.8333, 0.5, 0.245], ["N", 0.0, 0.8333, 0.245], ["N", 1.0, 0.3333, 0.245], ["H", 0.3333, 1.0, 0.2677], ["H", 0.1667, 0.1667, 0.2677], ["H", 0.3333, 0.5, 0.2677], ["H", 0.5, 0.8333, 0.2677], ["H", 0.6667, 0.6667, 0.2677], ["H", 0.6667, 0.1667, 0.2677], ["H", 0.8333, 0.5, 0.2677], ["H", 0.0, 0.8333, 0.2677], ["H", 1.0, 0.3333, 0.2677], ["Lu", 0.8409, 0.0085, 0.9353], ["Lu", 0.0995, 0.2708, 0.8788], ["O", 0.3379, 0.6628, 0.666], ["O", 0.8797, 0.7107, 0.7288], ["Lu", 0.8038, 0.8043, 0.8746], ["O", 0.8341, 0.6818, 0.6639], ["O", 0.4142, 0.7271, 0.78], ["O", 0.343, 0.1618, 0.7844], ["Lu", 0.8212, 0.3281, 0.9347], ["Lu", 0.3541, 0.0276, 0.6931], ["Lu", 0.6196, 0.3958, 0.8737], ["O", 0.6608, 0.1799, 0.9038], ["Ti", 0.8732, 0.1228, 0.7328], ["Lu", 0.4532, 0.5976, 0.8705], ["Lu", 0.9274, 0.5684, 0.7583], ["O", 0.3748, 0.8706, 0.7178], ["O", 0.1807, 0.8554, 0.6647], ["O", 0.8375, 0.6398, 0.8492], ["Lu", 0.6977, 0.2149, 0.6964], ["O", 0.3121, 0.5109, 0.8324], ["O", 0.4071, 0.8493, 0.8355], ["O", 0.8264, 0.1633, 0.9589], ["O", 0.1099, 0.6702, 0.844], ["O", 0.165, 0.2689, 0.7866], ["Lu", 0.6822, 0.6129, 0.814], ["O", 0.8197, 0.5054, 0.9092], ["O", 0.9346, 0.7993, 0.9135], ["O", 0.1767, 0.1487, 0.9032], ["O", 0.5284, 0.2006, 0.7199], ["O", 0.098, 0.6636, 0.905], ["O", 0.5282, 0.4649, 0.8419], ["O", 0.2138, 0.9542, 0.8489], ["Lu", 0.5863, 0.8675, 0.8114], ["O", 0.0226, 0.5376, 0.6638], ["O", 0.8297, 0.6392, 0.9621], ["O", 0.9104, 0.3002, 0.7195], ["O", 0.3239, 0.1715, 0.6638], ["O", 0.6285, 0.7456, 0.841], ["O", 0.1703, 0.3561, 0.9564], ["Lu", 0.1438, 0.1524, 0.6859], ["O", 0.7653, 0.3413, 0.8475], ["Lu", 0.5456, 0.2681, 0.7637], ["Lu", 0.2438, 0.6422, 0.8152], ["Lu", 0.268, 0.8155, 0.8763], ["O", 0.0812, 0.6195, 0.7226], ["O", 0.6742, 0.8341, 0.9083], ["O", 0.0841, 0.2119, 0.7272], ["Lu", 0.3496, 0.3354, 0.8155], ["O", 0.4388, 0.1975, 0.8455], ["O", 0.3078, 0.9946, 0.9026], ["Ti", 0.9664, 0.6615, 0.9338], ["Lu", 0.7819, 0.2495, 0.8048], ["O", 0.6649, 0.8407, 0.6605], ["O", 0.084, 0.5361, 0.781], ["Lu", 0.9822, 0.1081, 0.8171], ["O", 0.2758, 0.5322, 0.7341], ["O", 0.0048, 0.9545, 0.7832], ["O", 0.7475, 0.0561, 0.828], ["Lu", 0.4877, 0.6139, 0.7534], ["Ti", 0.2924, 0.1248, 0.8724], ["Lu", 0.1379, 0.9807, 0.9335], ["Lu", 0.2614, 0.7396, 0.7514], ["O", 0.4452, 0.2732, 0.9009], ["O", 0.3747, 0.7211, 0.897], ["O", 0.8864, 0.9514, 0.7316], ["O", 0.3336, 0.665, 0.9592], ["O", 0.4984, 0.4986, 0.9584], ["O", 0.9708, 0.9925, 0.6646], ["Lu", 0.1804, 0.5319, 0.9282], ["O", 0.1945, 0.0346, 0.7172], ["O", 0.2807, 0.4425, 0.8994], ["O", 0.9356, 0.9207, 0.8395], ["O", 0.7197, 0.3363, 0.6613], ["O", 0.7632, 0.3805, 0.7714], ["Lu", 0.0292, 0.8064, 0.8226], ["O", 0.5935, 0.7194, 0.7156], ["O", 0.6465, 0.3073, 0.9593], ["O", 0.8854, 0.1697, 0.7729], ["Lu", 0.0097, 0.6973, 0.6876], ["O", 0.317, 0.1521, 0.9583], ["Lu", 0.5136, 0.8355, 0.691], ["O", 0.5249, 0.0231, 0.6656], ["Lu", 0.7895, 0.17, 0.8699], ["O", 0.6703, 0.8272, 0.962], ["O", 0.977, 0.3688, 0.8972], ["O", 0.1899, 0.1925, 0.846], ["Lu", 0.4894, 0.1446, 0.9323], ["O", 0.713, 0.0334, 0.7112], ["Lu", 0.1626, 0.5042, 0.6906], ["Lu", 0.3305, 0.3344, 0.9334], ["O", 0.6176, 0.5798, 0.8937], ["O", 0.1581, 0.3384, 0.6648], ["Lu", 0.4995, 0.8231, 0.9354], ["O", 0.2094, 0.8334, 0.7882], ["O", 0.9967, 0.0054, 0.9605], ["O", 0.9802, 0.2793, 0.8394], ["O", 0.8761, 0.684, 0.7875], ["Lu", 0.7923, 0.8162, 0.6915], ["Lu", 0.677, 0.656, 0.937], ["Lu", 0.0973, 0.3731, 0.7586], ["O", 0.9005, 0.0816, 0.8908], ["Lu", 0.1655, 0.1069, 0.7575], ["O", 0.9965, 0.5111, 0.9567], ["Lu", 0.3733, 0.0167, 0.8129], ["Lu", 0.9432, 0.5205, 0.87], ["O", 0.1195, 0.8033, 0.9579], ["Ti", 0.8594, 0.8177, 0.7605], ["O", 0.5711, 0.1137, 0.7906], ["O", 0.4876, 0.9821, 0.9582], ["O", 0.6903, 0.771, 0.7788], ["O", 0.5212, 0.4613, 0.7778]]}, "structure_after_r2scan": {"lattice_angstrom": [[9.567, 5.524, 0.0], [-9.567, 5.524, 0.0], [0.0, 0.0, 45.015]], "sites_fractional": [["Ga", 0.0015, 0.5055, 0.6249], ["Ga", 0.1734, 0.8407, 0.6241], ["Ga", 0.9953, 0.9996, 0.6243], ["Ga", 0.1659, 0.3344, 0.6239], ["Ga", 0.3343, 0.6697, 0.6253], ["Ga", 0.3364, 0.1696, 0.624], ["Ga", 0.5039, 0.5032, 0.6165], ["Ga", 0.6685, 0.8405, 0.6215], ["Ga", 0.5039, 0.0036, 0.6238], ["Ga", 0.683, 0.3308, 0.6216], ["Ga", 0.8362, 0.6703, 0.6242], ["Ga", 0.8298, 0.1822, 0.6213], ["N", 0.1707, 0.6717, 0.6094], ["N", 0.3386, 0.0058, 0.6091], ["N", 0.1669, 0.1678, 0.6099], ["N", 0.3348, 0.5014, 0.6095], ["N", 0.498, 0.8341, 0.6091], ["N", 0.5101, 0.3367, 0.6106], ["N", 0.6705, 0.6713, 0.6086], ["N", 0.8356, 0.012, 0.6094], ["N", 0.66, 0.1611, 0.6051], ["N", 0.837, 0.5058, 0.609], ["N", 0.0021, 0.8369, 0.6095], ["N", 0.0041, 0.341, 0.609], ["Ga", 0.1672, 0.6676, 0.5664], ["Ga", 0.3342, 0.0001, 0.5661], ["Ga", 0.1661, 0.1663, 0.5664], ["Ga", 0.3315, 0.5006, 0.5654], ["Ga", 0.4987, 0.8336, 0.566], ["Ga", 0.5013, 0.3316, 0.5655], ["Ga", 0.6693, 0.6688, 0.5648], ["Ga", 0.8346, 0.0026, 0.5659], ["Ga", 0.6652, 0.1648, 0.5636], ["Ga", 0.8349, 0.5016, 0.5658], ["Ga", 0.001, 0.8341, 0.5662], ["Ga", 0.0006, 0.3349, 0.5657], ["N", 0.0, 0.5, 0.5514], ["N", 0.1667, 0.8333, 0.5514], ["N", 0.0, 0.0, 0.5514], ["N", 0.1667, 0.3333, 0.5514], ["N", 0.3333, 0.6667, 0.5514], ["N", 0.3333, 0.1667, 0.5514], ["N", 0.5, 0.5, 0.5514], ["N", 0.6667, 0.8333, 0.5514], ["N", 0.5, 0.0, 0.5514], ["N", 0.6667, 0.3333, 0.5514], ["N", 0.8333, 0.6667, 0.5514], ["N", 0.8333, 0.1667, 0.5514], ["Ga", 0.0, 0.5, 0.5079], ["Ga", 0.1667, 0.8333, 0.5079], ["Ga", 0.0, 0.0, 0.5079], ["Ga", 0.1667, 0.3333, 0.5079], ["Ga", 0.3333, 0.6667, 0.5079], ["Ga", 0.3333, 0.1667, 0.5079], ["Ga", 0.5, 0.5, 0.5079], ["Ga", 0.6667, 0.8333, 0.5079], ["Ga", 0.5, 0.0, 0.5079], ["Ga", 0.6667, 0.3333, 0.5079], ["Ga", 0.8333, 0.6667, 0.5079], ["Ga", 0.8333, 0.1667, 0.5079], ["N", 0.1667, 0.6667, 0.4937], ["N", 0.3333, 1.0, 0.4937], ["N", 0.1667, 0.1667, 0.4937], ["N", 0.3333, 0.5, 0.4937], ["N", 0.5, 0.8333, 0.4937], ["N", 0.5, 0.3333, 0.4937], ["N", 0.6667, 0.6667, 0.4937], ["N", 0.8333, 1.0, 0.4937], ["N", 0.6667, 0.1667, 0.4937], ["N", 0.8333, 0.5, 0.4937], ["N", 0.0, 0.8333, 0.4937], ["N", 1.0, 0.3333, 0.4937], ["Ga", 0.1667, 0.6667, 0.4502], ["Ga", 0.3333, 1.0, 0.4502], ["Ga", 0.1667, 0.1667, 0.4502], ["Ga", 0.3333, 0.5, 0.4502], ["Ga", 0.5, 0.8333, 0.4502], ["Ga", 0.5, 0.3333, 0.4502], ["Ga", 0.6667, 0.6667, 0.4502], ["Ga", 0.8333, 1.0, 0.4502], ["Ga", 0.6667, 0.1667, 0.4502], ["Ga", 0.8333, 0.5, 0.4502], ["Ga", 0.0, 0.8333, 0.4502], ["Ga", 1.0, 0.3333, 0.4502], ["N", 0.0, 0.5, 0.436], ["N", 0.1667, 0.8333, 0.436], ["N", 0.0, 0.0, 0.436], ["N", 0.1667, 0.3333, 0.436], ["N", 0.3333, 0.6667, 0.436], ["N", 0.3333, 0.1667, 0.436], ["N", 0.5, 0.5, 0.436], ["N", 0.6667, 0.8333, 0.436], ["N", 0.5, 0.0, 0.436], ["N", 0.6667, 0.3333, 0.436], ["N", 0.8333, 0.6667, 0.436], ["N", 0.8333, 0.1667, 0.436], ["Ga", 0.0, 0.5, 0.3925], ["Ga", 0.1667, 0.8333, 0.3925], ["Ga", 0.0, 0.0, 0.3925], ["Ga", 0.1667, 0.3333, 0.3925], ["Ga", 0.3333, 0.6667, 0.3925], ["Ga", 0.3333, 0.1667, 0.3925], ["Ga", 0.5, 0.5, 0.3925], ["Ga", 0.6667, 0.8333, 0.3925], ["Ga", 0.5, 0.0, 0.3925], ["Ga", 0.6667, 0.3333, 0.3925], ["Ga", 0.8333, 0.6667, 0.3925], ["Ga", 0.8333, 0.1667, 0.3925], ["N", 0.1667, 0.6667, 0.3783], ["N", 0.3333, 1.0, 0.3783], ["N", 0.1667, 0.1667, 0.3783], ["N", 0.3333, 0.5, 0.3783], ["N", 0.5, 0.8333, 0.3783], ["N", 0.5, 0.3333, 0.3783], ["N", 0.6667, 0.6667, 0.3783], ["N", 0.8333, 1.0, 0.3783], ["N", 0.6667, 0.1667, 0.3783], ["N", 0.8333, 0.5, 0.3783], ["N", 0.0, 0.8333, 0.3783], ["N", 1.0, 0.3333, 0.3783], ["H", 0.3333, 1.0, 0.3556], ["H", 0.1667, 0.1667, 0.3556], ["H", 0.3333, 0.5, 0.3556], ["H", 0.5, 0.8333, 0.3556], ["H", 0.6667, 0.6667, 0.3556], ["H", 0.6667, 0.1667, 0.3556], ["H", 0.8333, 0.5, 0.3556], ["H", 0.0, 0.8333, 0.3556], ["H", 1.0, 0.3333, 0.3556], ["Ga", 0.9989, 0.4987, 0.9992], ["Ga", 0.1607, 0.8261, 0.999], ["Ga", 0.9988, 0.9989, 0.0013], ["Ga", 0.1648, 0.3336, 0.9975], ["Ga", 0.3325, 0.6629, 0.0003], ["Ga", 0.3295, 0.1619, 0.0], ["Ga", 0.4974, 0.4967, 0.0], ["Ga", 0.6666, 0.8304, 0.003], ["Ga", 0.4976, 0.9951, 0.0001], ["Ga", 0.662, 0.328, 0.9997], ["Ga", 0.8334, 0.6614, 0.0026], ["Ga", 0.831, 0.1642, 0.0007], ["N", 0.1651, 0.6637, 0.0138], ["N", 0.3285, 0.9939, 0.0134], ["N", 0.166, 0.1679, 0.0138], ["N", 0.3318, 0.4969, 0.0143], ["N", 0.4981, 0.8298, 0.0149], ["N", 0.4965, 0.3292, 0.014], ["N", 0.6654, 0.6615, 0.015], ["N", 0.8329, 0.9993, 0.0153], ["N", 0.6632, 0.1619, 0.0146], ["N", 0.8312, 0.4926, 0.0147], ["N", 0.9987, 0.8315, 0.0149], ["N", 0.9994, 0.3327, 0.0135], ["Ga", 0.1664, 0.6664, 0.0573], ["Ga", 0.3325, 0.9991, 0.0571], ["Ga", 0.1671, 0.168, 0.0572], ["Ga", 0.3328, 0.4992, 0.0573], ["Ga", 0.4992, 0.833, 0.0579], ["Ga", 0.4997, 0.3329, 0.0574], ["Ga", 0.6661, 0.6654, 0.0581], ["Ga", 0.8337, 0.0006, 0.0582], ["Ga", 0.6662, 0.1661, 0.0575], ["Ga", 0.8332, 0.4982, 0.0578], ["Ga", 0.0004, 0.8335, 0.0579], ["Ga", 0.0007, 0.3337, 0.057], ["N", 0.0, 0.5, 0.0719], ["N", 0.1667, 0.8333, 0.0719], ["N", 0.0, 0.0, 0.0719], ["N", 0.1667, 0.3333, 0.0719], ["N", 0.3333, 0.6667, 0.0719], ["N", 0.3333, 0.1667, 0.0719], ["N", 0.5, 0.5, 0.0719], ["N", 0.6667, 0.8333, 0.0719], ["N", 0.5, 0.0, 0.0719], ["N", 0.6667, 0.3333, 0.0719], ["N", 0.8333, 0.6667, 0.0719], ["N", 0.8333, 0.1667, 0.0719], ["Ga", 0.0, 0.5, 0.1154], ["Ga", 0.1667, 0.8333, 0.1154], ["Ga", 0.0, 0.0, 0.1154], ["Ga", 0.1667, 0.3333, 0.1154], ["Ga", 0.3333, 0.6667, 0.1154], ["Ga", 0.3333, 0.1667, 0.1154], ["Ga", 0.5, 0.5, 0.1154], ["Ga", 0.6667, 0.8333, 0.1154], ["Ga", 0.5, 0.0, 0.1154], ["Ga", 0.6667, 0.3333, 0.1154], ["Ga", 0.8333, 0.6667, 0.1154], ["Ga", 0.8333, 0.1667, 0.1154], ["N", 0.1667, 0.6667, 0.1296], ["N", 0.3333, 1.0, 0.1296], ["N", 0.1667, 0.1667, 0.1296], ["N", 0.3333, 0.5, 0.1296], ["N", 0.5, 0.8333, 0.1296], ["N", 0.5, 0.3333, 0.1296], ["N", 0.6667, 0.6667, 0.1296], ["N", 0.8333, 1.0, 0.1296], ["N", 0.6667, 0.1667, 0.1296], ["N", 0.8333, 0.5, 0.1296], ["N", 0.0, 0.8333, 0.1296], ["N", 1.0, 0.3333, 0.1296], ["Ga", 0.1667, 0.6667, 0.1731], ["Ga", 0.3333, 1.0, 0.1731], ["Ga", 0.1667, 0.1667, 0.1731], ["Ga", 0.3333, 0.5, 0.1731], ["Ga", 0.5, 0.8333, 0.1731], ["Ga", 0.5, 0.3333, 0.1731], ["Ga", 0.6667, 0.6667, 0.1731], ["Ga", 0.8333, 1.0, 0.1731], ["Ga", 0.6667, 0.1667, 0.1731], ["Ga", 0.8333, 0.5, 0.1731], ["Ga", 0.0, 0.8333, 0.1731], ["Ga", 1.0, 0.3333, 0.1731], ["N", 0.0, 0.5, 0.1873], ["N", 0.1667, 0.8333, 0.1873], ["N", 0.0, 0.0, 0.1873], ["N", 0.1667, 0.3333, 0.1873], ["N", 0.3333, 0.6667, 0.1873], ["N", 0.3333, 0.1667, 0.1873], ["N", 0.5, 0.5, 0.1873], ["N", 0.6667, 0.8333, 0.1873], ["N", 0.5, 0.0, 0.1873], ["N", 0.6667, 0.3333, 0.1873], ["N", 0.8333, 0.6667, 0.1873], ["N", 0.8333, 0.1667, 0.1873], ["Ga", 0.0, 0.5, 0.2308], ["Ga", 0.1667, 0.8333, 0.2308], ["Ga", 0.0, 0.0, 0.2308], ["Ga", 0.1667, 0.3333, 0.2308], ["Ga", 0.3333, 0.6667, 0.2308], ["Ga", 0.3333, 0.1667, 0.2308], ["Ga", 0.5, 0.5, 0.2308], ["Ga", 0.6667, 0.8333, 0.2308], ["Ga", 0.5, 0.0, 0.2308], ["Ga", 0.6667, 0.3333, 0.2308], ["Ga", 0.8333, 0.6667, 0.2308], ["Ga", 0.8333, 0.1667, 0.2308], ["N", 0.1667, 0.6667, 0.245], ["N", 0.3333, 1.0, 0.245], ["N", 0.1667, 0.1667, 0.245], ["N", 0.3333, 0.5, 0.245], ["N", 0.5, 0.8333, 0.245], ["N", 0.5, 0.3333, 0.245], ["N", 0.6667, 0.6667, 0.245], ["N", 0.8333, 1.0, 0.245], ["N", 0.6667, 0.1667, 0.245], ["N", 0.8333, 0.5, 0.245], ["N", 0.0, 0.8333, 0.245], ["N", 1.0, 0.3333, 0.245], ["H", 0.3333, 1.0, 0.2677], ["H", 0.1667, 0.1667, 0.2677], ["H", 0.3333, 0.5, 0.2677], ["H", 0.5, 0.8333, 0.2677], ["H", 0.6667, 0.6667, 0.2677], ["H", 0.6667, 0.1667, 0.2677], ["H", 0.8333, 0.5, 0.2677], ["H", 0.0, 0.8333, 0.2677], ["H", 1.0, 0.3333, 0.2677], ["Lu", 0.8431, 0.0078, 0.9352], ["Lu", 0.1057, 0.2683, 0.8782], ["O", 0.3416, 0.6625, 0.6664], ["O", 0.8866, 0.7094, 0.7285], ["Lu", 0.8092, 0.8044, 0.8746], ["O", 0.8388, 0.6756, 0.665], ["O", 0.4192, 0.7206, 0.78], ["O", 0.3521, 0.1591, 0.7837], ["Lu", 0.8253, 0.3246, 0.9346], ["Lu", 0.3694, 0.0348, 0.6931], ["Lu", 0.6233, 0.3943, 0.8732], ["O", 0.6652, 0.1617, 0.9057], ["Ti", 0.8839, 0.1193, 0.7332], ["Lu", 0.4568, 0.5954, 0.8705], ["Lu", 0.9332, 0.5628, 0.7575], ["O", 0.389, 0.8794, 0.7187], ["O", 0.1943, 0.8648, 0.6646], ["O", 0.8409, 0.6346, 0.8492], ["Lu", 0.7183, 0.2086, 0.6945], ["O", 0.3133, 0.5036, 0.833], ["O", 0.4126, 0.8446, 0.8354], ["O", 0.8326, 0.1629, 0.9598], ["O", 0.1147, 0.6657, 0.8441], ["O", 0.1719, 0.2648, 0.7865], ["Lu", 0.6881, 0.6103, 0.8138], ["O", 0.823, 0.5007, 0.9092], ["O", 0.9384, 0.796, 0.9133], ["O", 0.183, 0.1464, 0.9029], ["O", 0.5536, 0.2128, 0.717], ["O", 0.1017, 0.6593, 0.9052], ["O", 0.5325, 0.4632, 0.8414], ["O", 0.219, 0.9501, 0.8489], ["Lu", 0.5919, 0.8637, 0.8113], ["O", 0.0296, 0.5455, 0.6646], ["O", 0.8315, 0.637, 0.9622], ["O", 0.9228, 0.3013, 0.7196], ["O", 0.3376, 0.18, 0.6641], ["O", 0.6331, 0.7423, 0.8409], ["O", 0.1782, 0.3559, 0.9568], ["Lu", 0.152, 0.1528, 0.6856], ["O", 0.7681, 0.3336, 0.8484], ["Lu", 0.5551, 0.2655, 0.7623], ["Lu", 0.2485, 0.636, 0.8152], ["Lu", 0.271, 0.8104, 0.8764], ["O", 0.0921, 0.6235, 0.7225], ["O", 0.677, 0.8314, 0.9081], ["O", 0.0918, 0.2086, 0.7272], ["Lu", 0.3557, 0.3293, 0.8152], ["O", 0.4437, 0.1943, 0.8452], ["O", 0.3103, 0.9891, 0.903], ["Ti", 0.9683, 0.6577, 0.9335], ["Lu", 0.7897, 0.2467, 0.8053], ["O", 0.6705, 0.8381, 0.661], ["O", 0.089, 0.5324, 0.7808], ["Lu", 0.9878, 0.1037, 0.8169], ["O", 0.2827, 0.53, 0.7337], ["O", 0.0129, 0.9473, 0.7836], ["O", 0.7538, 0.0509, 0.8279], ["Lu", 0.494, 0.6095, 0.7531], ["Ti", 0.2963, 0.12, 0.8721], ["Lu", 0.1388, 0.9764, 0.933], ["Lu", 0.2718, 0.7424, 0.7514], ["O", 0.4511, 0.2689, 0.9008], ["O", 0.3763, 0.7154, 0.8974], ["O", 0.8948, 0.9498, 0.7322], ["O", 0.3376, 0.6645, 0.9594], ["O", 0.5025, 0.4972, 0.9588], ["O", 0.9776, 0.9895, 0.6654], ["Lu", 0.1852, 0.5299, 0.928], ["O", 0.2075, 0.0375, 0.717], ["O", 0.2847, 0.4394, 0.8996], ["O", 0.941, 0.9163, 0.8393], ["O", 0.7871, 0.2904, 0.6518], ["O", 0.77, 0.3772, 0.772], ["Lu", 0.0351, 0.8017, 0.8225], ["O", 0.5989, 0.7195, 0.7157], ["O", 0.6492, 0.3024, 0.9594], ["O", 0.894, 0.1653, 0.7729], ["Lu", 0.0248, 0.7092, 0.6882], ["O", 0.3194, 0.1486, 0.9584], ["Lu", 0.5182, 0.8335, 0.6909], ["O", 0.5336, 0.0243, 0.6649], ["Lu", 0.7927, 0.1619, 0.8702], ["O", 0.6722, 0.8265, 0.9622], ["O", 0.9798, 0.3622, 0.8976], ["O", 0.1947, 0.1868, 0.8456], ["Lu", 0.4922, 0.1387, 0.9319], ["O", 0.7218, 0.0318, 0.7112], ["Lu", 0.1656, 0.5025, 0.6908], ["Lu", 0.3372, 0.3326, 0.933], ["O", 0.6181, 0.5746, 0.8939], ["O", 0.1584, 0.3355, 0.6648], ["Lu", 0.5022, 0.8227, 0.9352], ["O", 0.2165, 0.8311, 0.7883], ["O", 0.9981, 0.0026, 0.9605], ["O", 0.9843, 0.2746, 0.8393], ["O", 0.882, 0.6778, 0.7871], ["Lu", 0.7982, 0.8144, 0.6921], ["Lu", 0.6801, 0.6542, 0.9367], ["Lu", 0.1064, 0.3712, 0.7585], ["O", 0.9076, 0.076, 0.8906], ["Lu", 0.171, 0.1012, 0.7576], ["O", 0.9995, 0.507, 0.9571], ["Lu", 0.3811, 0.0149, 0.813], ["Lu", 0.947, 0.5151, 0.8699], ["O", 0.1208, 0.8013, 0.9582], ["Ti", 0.8663, 0.8125, 0.7609], ["O", 0.5789, 0.1121, 0.7907], ["O", 0.4882, 0.9786, 0.9591], ["O", 0.6965, 0.7674, 0.7789], ["O", 0.5293, 0.4571, 0.7773]]}, "definitions": "The barrier for holes is the channel's valence edge less the insulator's, and that for electrons is the insulator's conduction edge less the channel's. By our own rule, the glass's valence edge passes over one filled level for every 20 anions, which in oxides usually puts it 0.2 to 0.7 eV under the highest, and with nitrogen can put it further. Its conduction edge passes over up to as many empty levels that are spread over fewer than ten atoms.", "run_times": ["r²SCAN and HSE06 on the channel's crystal (4 atoms): 11 s on 16 vCPUs (Intel Xeon).", "melt, quench and vibrations of the glass with PET-MAD, 6 runs (102 atoms): 1,221 to 1,552 s each on 4 vCPUs (AMD EPYC, Intel Xeon).", "r²SCAN relaxation of the glass in the DFT code, 6 runs (102 atoms): 172 to 1,055 s each on 16 vCPUs (AMD EPYC, Intel Xeon).", "levels of the glass in the DFT code, once with HSE06 and twice with dielectric-dependent PBE0, 6 runs (102 atoms): 502 to 1,461 s each on 16 vCPUs (AMD EPYC, Intel Xeon).", "melt and quench of the insulator on the channel with PET-MAD, 10 runs (279 atoms): 645 to 2,019 s each on 16 vCPUs (AMD EPYC, Intel Xeon).", "r²SCAN relaxation of the stack in the DFT code, 10 runs (369 atoms): 510 to 1,086 s each on 16 vCPUs (AMD EPYC, Intel Xeon)."]}